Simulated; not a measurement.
{"material": "LaSi₂ on ZnSe(001)", "family": "semiconductors under one contact", "design": {"semiconductor": "ZnSe", "face": "(001)", "contact": "LaSi2"}, "name": "LaSi₂ on ZnSe(001)", "semiconductor": "ZnSe", "semiconductor_face": "(001)", "contact": "LaSi2", "contact_structure": "ThSi₂ type", "contact_space_group": "I4_1/amd", "spin": "none, so any magnetic order is left out", "terminating_element": null, "segregated_element": null, "method": "Periodic cells of alternating semiconductor and contact, each with two interfaces and its own orientation of the contact, which takes the strain. The learned potential PET-MAD chose each cell's endings and arrangement. Our DFT code then relaxed all but the semiconductor's middle in r²SCAN (PAW, 480 eV). A barrier joins r²SCAN's Fermi level to the bulk's HSE06 band edges through the electrostatic potential in that middle, with spin–orbit coupling in the valence edge. It and the interface energy are means of the cell's two interfaces. The interface energy is against the bulk semiconductor and the strained contact, whose strain energy is the learned potential's, at the chemical potentials given, which are in the middle of any range that is left free, and against the pure element for any added atoms. That with no reservoir has each cell at the potentials that favour it least, of those that the two crystals allow. A relaxation has settled once its forces are under 0.12 eV/Å and the next step promises under 0.03 eV, or once they are under 0.35 eV/Å and two steps have gained under 0.03 eV.", "check_against_measurements": {"summary": "The calculated electron barriers were compared with 84 published values, for cleanly laid metals and a few silicides on 16 semiconductors, and their difference between two semiconductors under one contact was 0.42 eV off (root mean square), or 0.38 eV without two partly finished cases. Diamond, SiC, GaN and ZnO were then set aside, as their barriers had been 0.6 to 1.2 eV off in separate checks of changing the contact, and on the other eleven it was 0.30 eV off, against 0.58 eV for predicting none, with barriers that were 0.16 eV too low on average, and nearly 0.4 eV on ZnS, ZnTe and CdTe. The difference between two contacts on one III–V crystal was worse than predicting none, and so was that between two nitrides or other such compounds on Si or Ge. On Ge, counting a later comparison, six of the seven contacts that were calculated under 0.35 eV measure 0.49 to 0.60. The ordered alloys, InAs, GaSb, AlSb, AlP, BP, BAs, BeTe, CdSe, the polar faces of CdS, compound contacts on any of these but Si and Ge, hole barriers, interface energies and the effect of changing the face are unchecked.", "properties": {"electron barrier": {"bar": "missed, with an error in a change of 0.42 eV, against a bar of 0.40 and 1.50 for predicting no change, once two partly finished cases are counted", "least_change_taken_as_resolved": "0.45 eV"}}, "failed": {"a barrier's change between two contacts on one III–V crystal": "an error in a change of 0.22 eV, against a bar of 0.40 and 0.17 for predicting no change", "a barrier's change between two nitrides or other such compounds on Si or Ge": "an error in a change of 0.36 eV, against a bar of 0.40 and 0.26 for predicting no change"}}, "notes": ["every interface is clean and at 0 K; the search lets the outer 3 to 4 Å of each crystal mix, which for a reactive metal can take up most or all of the contact, as that may be only 11 Å thick", "the search is short and can miss the lowest arrangement, and the barriers have no image lowering or band bending", "the k-mesh is shifted to leave out the zone's centre, so states at a band's very edge aren't sampled; a negative barrier means that the Fermi level lies in the band, and its size is rough", "VASP supplied the band edges' small steps from the k-mesh to the true extrema, and the spin–orbit shift"], "caution": "Some of these results are doubtful; see the notes after them.", "electron_barrier_eV": 0.49, "hole_barrier_eV": 1.8, "hse06_band_gap_eV": 2.29, "interface_energy_J_per_m2": -0.76, "interface_energy_with_no_reservoir_J_per_m2": 0.39, "values_are": "means over the cells", "cells_without_a_result": 0, "barrier_standard_error_eV": 0.14, "barrier_standard_error_is": "from the 0.14 eV by which such a contact's cells usually scatter", "chemical_potentials_against_the_elements_eV": {"Zn": -0.85, "Se": -0.85, "La": -1.06, "Si": -0.53}, "cells": [{"contact_face": "(001)", "contact_strains_percent": [2.4, 2.4], "area_angstrom2": 80.3, "formula": "La26Se46Si40Zn40", "electron_barrier_eV": 0.49, "hole_barrier_eV": 1.8, "interface_energy_J_per_m2": -0.76, "rough_electron_barriers_at_the_semiconductors_upper_and_lower_faces_from_the_field_in_its_middle_eV": [0.4, 0.58], "k_mesh": [4, 4, 1], "largest_force_eV_per_angstrom": 0.1, "relaxation_settled": true, "thickest_mixed_layer_angstrom": 3.1, "contact_atoms": 66, "contact_atoms_over_3.6_angstrom_from_the_semiconductors": 51, "structure_from_the_learned_potential": {"lattice_angstrom": [[4.007, 8.015, 0.0], [-8.015, 4.007, 0.0], [-4.328, -0.055, 44.785]], "species": ["Si", "Si", "Si", "Si", "Si", "Si", "Si", "Si", "Se", "La", "La", "La", "La", "Zn", "Se", "Se", "Se", "Se", "Se", "La", "Zn", "Zn", "Zn", "Zn", "Se", "Se", "Se", "Se", "Se", "Zn", "Zn", "Zn", "Zn", "Zn", "Se", "Se", "Se", "Se", "Se", "Zn", "Zn", "Zn", "Zn", "Zn", "Se", "Se", "Se", "Se", "Se", "Zn", "Zn", "Zn", "Zn", "Zn", "Se", "Se", "Se", "Se", "Se", "Zn", "Zn", "Zn", "Zn", "Zn", "Se", "Se", "Se", "Se", "Se", "Zn", "Zn", "Zn", "Zn", "Zn", "Se", "Se", "Se", "Se", "Se", "Zn", "Zn", "Zn", "Zn", "Zn", "Se", "Se", "Se", "Se", "Se", "Zn", "Zn", "Zn", "Zn", "La", "Se", "Se", "Se", "Se", "Se", "Zn", "La", "La", "La", "La", "Si", "Si", "Si", "Si", "Si", "Si", "Si", "Si", "La", "La", "La", "La", "Si", "Si", "Si", "Si", "Si", "Si", "Si", "Si", "La", "La", "La", "La", "Si", "Si", "Si", "Si", "Si", "Si", "Si", "Si", "La", "La", "La", "La", "Si", "Si", "Si", "Si", "Si", "Si", "Si", "Si", "La", "La", "La", "La"], "cartesian_positions_angstrom": [[-0.652, 2.718, -16.279], [-4.935, 4.992, -16.286], [-2.743, 9.067, -16.148], [0.993, 6.916, -16.085], [-5.055, 9.956, -15.176], [-0.767, 8.264, -15.005], [-6.847, 5.695, -15.116], [-2.363, 2.94, -14.764], [-2.27, 5.163, -13.925], [0.502, 4.356, -13.854], [-3.776, 7.742, -13.631], [-5.226, 3.319, -13.705], [-1.482, 0.377, -13.341], [-0.925, 8.115, -12.535], [-4.793, 5.79, -11.704], [-3.695, 10.266, -11.65], [0.683, 6.416, -11.72], [-0.309, 2.557, -11.376], [-3.885, 2.102, -11.335], [-2.008, 5.378, -10.798], [2.421, 6.104, -9.977], [-6.354, 6.102, -9.911], [-1.937, 10.07, -9.913], [-2.015, 2.0, -9.709], [-2.003, 7.91, -8.731], [-5.973, 8.11, -8.582], [-6.062, 4.072, -8.518], [2.063, 7.975, -8.465], [-2.046, 3.958, -8.276], [-0.074, 7.988, -7.178], [-3.932, 8.001, -7.177], [0.086, 4.051, -7.039], [-4.129, 4.02, -6.983], [-7.984, 4.0, -7.013], [-0.025, 9.968, -5.693], [-4.014, 6.056, -5.673], [-3.996, 9.975, -5.688], [0.019, 2.023, -5.662], [-0.0, 6.048, -5.673], [2.004, 6.011, -4.25], [-2.004, 2.004, -4.25], [-2.004, 6.011, -4.25], [-2.004, 10.018, -4.25], [-6.011, 6.011, -4.25], [2.004, 8.014, -2.834], [-2.004, 4.007, -2.834], [-2.004, 8.014, -2.834], [-6.011, 4.007, -2.834], [-6.011, 8.014, -2.834], [-4.007, 8.014, -1.417], [0.0, 0.0, -1.417], [0.0, 4.007, -1.417], [0.0, 8.014, -1.417], [-4.007, 4.007, -1.417], [-4.007, 10.018, 0.0], [0.0, 2.004, 0.0], [0.0, 6.011, 0.0], [0.0, 10.018, 0.0], [-4.007, 6.011, 0.0], [-2.004, 6.011, 1.417], [-2.004, 10.018, 1.417], [-6.011, 6.011, 1.417], [2.004, 6.011, 1.417], [-2.004, 2.004, 1.417], [-2.004, 8.014, 2.834], [-6.011, 4.007, 2.834], [-6.011, 8.014, 2.834], [2.004, 8.014, 2.834], [-2.004, 4.007, 2.834], [0.0, 4.007, 4.25], [0.0, 8.014, 4.25], [-4.007, 4.007, 4.25], [-4.007, 8.014, 4.25], [0.0, 0.0, 4.25], [-0.027, 6.037, 5.686], [-0.026, 10.003, 5.723], [-3.971, 6.016, 5.667], [-3.961, 10.017, 5.682], [-0.025, 1.986, 5.663], [-5.998, 5.936, 6.98], [2.027, 6.146, 6.994], [-2.011, 1.978, 7.092], [-2.011, 6.065, 7.135], [-2.014, 9.926, 7.183], [1.866, 4.045, 8.275], [-2.04, 4.002, 8.504], [-5.967, 4.007, 8.509], [2.07, 8.03, 8.587], [-2.098, 7.95, 8.734], [-0.046, 4.135, 9.841], [-3.99, 3.739, 9.918], [0.039, 7.797, 9.976], [0.089, 0.314, 9.967], [-4.624, 7.78, 10.633], [-3.429, 10.361, 11.396], [0.365, 2.31, 11.411], [0.315, 5.913, 11.515], [-3.513, 1.759, 11.5], [-3.952, 5.202, 11.874], [-5.35, 2.823, 12.681], [-1.789, 3.7, 13.512], [-0.124, 7.801, 13.86], [-6.118, 5.82, 14.009], [-4.316, 9.93, 14.133], [-3.244, 6.976, 14.944], [-1.202, 0.833, 14.946], [0.887, 4.762, 15.027], [-5.238, 2.874, 15.069], [-3.119, 1.868, 16.025], [-1.234, 5.815, 16.012], [-7.268, 3.903, 16.159], [-5.186, 7.826, 16.208], [-4.151, 4.871, 17.235], [-0.2, 2.854, 17.266], [-2.171, 8.851, 17.279], [1.767, 6.846, 17.288], [-5.188, 7.85, 18.529], [-1.2, 5.837, 18.403], [-7.186, 3.85, 18.489], [-3.198, 1.869, 18.404], [-6.193, 5.85, 19.521], [-2.189, 3.857, 19.496], [-4.197, 9.869, 19.513], [-0.193, 7.85, 19.488], [0.792, 4.848, 20.667], [-3.178, 6.839, 20.671], [-1.204, 0.857, 20.657], [-5.177, 2.847, 20.662], [-6.19, 5.851, 21.85], [-2.185, 3.861, 21.839], [-4.187, 9.86, 21.842], [-0.194, 7.84, 21.829], [-0.172, 2.845, 22.899], [-4.197, 4.86, 22.909], [1.815, 6.845, 22.86], [-2.191, 8.847, 22.878], [-7.19, 3.855, 24.067], [-3.2, 1.853, 24.018], [-5.192, 7.854, 24.074], [-1.195, 5.841, 24.087], [-0.136, 2.816, 25.244], [-4.222, 4.906, 25.258], [1.808, 6.84, 25.187], [-2.188, 8.835, 25.212], [-1.235, 0.822, 26.191], [-5.171, 2.845, 26.2], [0.876, 4.84, 26.297], [-3.239, 6.891, 26.321], [-2.156, 3.845, 27.433], [-6.261, 5.812, 27.758], [-0.216, 7.763, 27.438], [-4.126, 9.979, 27.46]]}, "structure_relaxed_in_r2scan": {"lattice_angstrom": [[4.007, 8.015, 0.0], [-8.015, 4.007, 0.0], [-4.335, -0.082, 44.675]], "species": ["Si", "Si", "Si", "Si", "Si", "Si", "Si", "Si", "Se", "La", "La", "La", "La", "Zn", "Se", "Se", "Se", "Se", "Se", "La", "Zn", "Zn", "Zn", "Zn", "Se", "Se", "Se", "Se", "Se", "Zn", "Zn", "Zn", "Zn", "Zn", "Se", "Se", "Se", "Se", "Se", "Zn", "Zn", "Zn", "Zn", "Zn", "Se", "Se", "Se", "Se", "Se", "Zn", "Zn", "Zn", "Zn", "Zn", "Se", "Se", "Se", "Se", "Se", "Zn", "Zn", "Zn", "Zn", "Zn", "Se", "Se", "Se", "Se", "Se", "Zn", "Zn", "Zn", "Zn", "Zn", "Se", "Se", "Se", "Se", "Se", "Zn", "Zn", "Zn", "Zn", "Zn", "Se", "Se", "Se", "Se", "Se", "Zn", "Zn", "Zn", "Zn", "La", "Se", "Se", "Se", "Se", "Se", "Zn", "La", "La", "La", "La", "Si", "Si", "Si", "Si", "Si", "Si", "Si", "Si", "La", "La", "La", "La", "Si", "Si", "Si", "Si", "Si", "Si", "Si", "Si", "La", "La", "La", "La", "Si", "Si", "Si", "Si", "Si", "Si", "Si", "Si", "La", "La", "La", "La", "Si", "Si", "Si", "Si", "Si", "Si", "Si", "Si", "La", "La", "La", "La"], "cartesian_positions_angstrom": [[-0.656, 2.755, -16.262], [-4.911, 4.99, -16.263], [-2.792, 9.088, -16.098], [1.025, 6.953, -16.003], [-4.942, 9.999, -15.218], [-0.822, 8.227, -15.006], [-6.825, 5.741, -15.115], [-2.326, 2.961, -14.704], [-2.236, 5.192, -13.898], [0.52, 4.372, -13.838], [-3.825, 7.733, -13.591], [-5.256, 3.274, -13.732], [-1.526, 0.368, -13.337], [-1.094, 8.013, -12.433], [-4.81, 5.706, -11.71], [-3.714, 10.258, -11.624], [0.698, 6.394, -11.708], [-0.306, 2.569, -11.358], [-3.896, 2.064, -11.337], [-2.002, 5.39, -10.812], [2.411, 6.091, -9.984], [-6.351, 6.095, -9.927], [-1.936, 10.053, -9.933], [-2.034, 2.003, -9.722], [-1.996, 7.906, -8.708], [-5.97, 8.1, -8.561], [-6.068, 4.064, -8.498], [2.058, 7.977, -8.456], [-2.05, 3.95, -8.256], [-0.082, 7.991, -7.182], [-3.917, 7.999, -7.181], [0.077, 4.045, -7.048], [-4.13, 4.022, -6.993], [-7.991, 3.996, -7.011], [-0.025, 9.973, -5.679], [-4.012, 6.054, -5.657], [-3.999, 9.974, -5.672], [0.018, 2.021, -5.648], [0.001, 6.046, -5.663], [2.004, 6.011, -4.25], [-2.004, 2.004, -4.25], [-2.004, 6.011, -4.25], [-2.004, 10.018, -4.25], [-6.011, 6.011, -4.25], [2.004, 8.014, -2.834], [-2.004, 4.007, -2.834], [-2.004, 8.014, -2.834], [-6.011, 4.007, -2.834], [-6.011, 8.014, -2.834], [-4.007, 8.014, -1.417], [0.0, 0.0, -1.417], [0.0, 4.007, -1.417], [0.0, 8.014, -1.417], [-4.007, 4.007, -1.417], [-4.007, 10.018, 0.0], [0.0, 2.004, 0.0], [0.0, 6.011, 0.0], [0.0, 10.018, 0.0], [-4.007, 6.011, 0.0], [-2.004, 6.011, 1.417], [-2.004, 10.018, 1.417], [-6.011, 6.011, 1.417], [2.004, 6.011, 1.417], [-2.004, 2.004, 1.417], [-2.004, 8.014, 2.834], [-6.011, 4.007, 2.834], [-6.011, 8.014, 2.834], [2.004, 8.014, 2.834], [-2.004, 4.007, 2.834], [0.0, 4.007, 4.25], [0.0, 8.014, 4.25], [-4.007, 4.007, 4.25], [-4.007, 8.014, 4.25], [0.0, 0.0, 4.25], [-0.019, 6.04, 5.678], [-0.02, 10.006, 5.708], [-3.963, 6.015, 5.655], [-3.951, 10.015, 5.67], [-0.017, 1.99, 5.643], [-5.991, 5.936, 6.985], [2.042, 6.14, 7.008], [-2.0, 1.995, 7.089], [-2.003, 6.093, 7.153], [-2.006, 9.916, 7.202], [1.842, 4.032, 8.238], [-2.042, 4.019, 8.495], [-5.956, 4.008, 8.499], [2.111, 8.049, 8.552], [-2.089, 7.96, 8.729], [-0.073, 4.145, 9.864], [-3.986, 3.744, 9.948], [0.071, 7.826, 9.952], [0.115, 0.31, 10.003], [-4.726, 7.825, 10.666], [-3.399, 10.343, 11.417], [0.345, 2.313, 11.405], [0.476, 5.939, 11.429], [-3.513, 1.772, 11.461], [-4.007, 5.246, 11.874], [-5.328, 2.823, 12.69], [-1.985, 3.75, 13.766], [-0.116, 7.76, 13.896], [-6.183, 5.84, 14.032], [-4.363, 9.96, 14.161], [-3.17, 6.872, 15.002], [-1.225, 0.827, 15.033], [0.778, 4.816, 15.075], [-5.251, 2.841, 15.101], [-3.171, 1.842, 16.042], [-1.213, 5.837, 16.068], [-7.253, 3.887, 16.161], [-5.2, 7.828, 16.153], [-4.164, 4.867, 17.248], [-0.2, 2.84, 17.294], [-2.21, 8.818, 17.286], [1.772, 6.832, 17.315], [-5.199, 7.84, 18.512], [-1.205, 5.843, 18.452], [-7.191, 3.837, 18.518], [-3.213, 1.853, 18.437], [-6.191, 5.846, 19.512], [-2.201, 3.859, 19.494], [-4.2, 9.848, 19.502], [-0.206, 7.851, 19.481], [0.811, 4.834, 20.668], [-3.208, 6.843, 20.675], [-1.187, 0.848, 20.659], [-5.203, 2.858, 20.671], [-6.202, 5.846, 21.843], [-2.198, 3.858, 21.833], [-4.201, 9.851, 21.832], [-0.198, 7.837, 21.82], [-0.18, 2.861, 22.864], [-4.196, 4.861, 22.877], [1.809, 6.849, 22.821], [-2.201, 8.845, 22.84], [-7.2, 3.855, 24.022], [-3.193, 1.84, 23.968], [-5.198, 7.848, 24.036], [-1.196, 5.843, 24.035], [-0.14, 2.808, 25.214], [-4.204, 4.9, 25.228], [1.818, 6.817, 25.152], [-2.196, 8.833, 25.176], [-1.239, 0.822, 26.105], [-5.186, 2.841, 26.108], [0.847, 4.831, 26.225], [-3.229, 6.892, 26.275], [-2.146, 3.834, 27.359], [-6.233, 5.866, 27.675], [-0.198, 7.793, 27.335], [-4.151, 9.939, 27.386]]}}], "notes_on_the_results": {"notes": ["in cell 1 the two interfaces together are rich in the semiconductor's anions, as the search could choose among a face's endings and add atoms; a real contact with fewer to draw on could have another barrier", "in its cell the two crystals have mixed, so the interface isn't abrupt: the barrier there is that of the mixed layer found, and not of the contact's own crystal and face, and the interface energy includes the heat of that reaction, as far as this thin cell and short search let it go", "the search could add or remove atoms at the chemical potentials given, as if from a reservoir, and the interface energy includes what that gained; had the two crystals been their only source, with pure elements left over, the same cells would give 0.39 J/m², or less if those elements reacted in turn", "the calculated gap is 0.2 to 0.4 eV narrower than the measured one"]}, "run_times": ["structure search with the learned potential PET-MAD (152 atoms): 656 s on 16 vCPUs (AMD EPYC).", "r²SCAN relaxation in our DFT code (152 atoms): 556 s on 16 vCPUs (Intel Xeon).", "r²SCAN single point in our DFT code (152 atoms): 1,179 s on 60 vCPUs (Intel Xeon)."]}